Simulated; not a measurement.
{"formula": "Au2GaSn", "space_group": "Pmmn", "property": "relaxed structure and formation energy", "method": {"name": "r²SCAN", "program": "our DFT code", "known_error": "On alloys and other crystals with few anions or none in our tests, it missed measured formation enthalpies by 0.05 eV per atom and volumes by 1.5% on average. Its competing phases and elements may have used any of our builds. Put on one zero, their energies agreed within 0.13 meV per atom in nine of ten, but about one magnetic run in fifty ended in another state."}, "notes": ["A learned potential took the relaxation's first steps, and DFT finished it. No distortion of lower symmetry was looked for, except any that an order of spins or orbitals brings, so the crystal may be unstable against one.", "The values with spin–orbit coupling rest on a further run, with no atom moved. All the others leave it out. In our tests on six compounds, our DFT code and VASP differed by 0.01 eV per atom on average in the coupling's effect on the formation energy.", "The hull is built from a list of measured and predicted phases of these elements, in the same method. Most of those were relaxed by a learned potential and then loosely by DFT, which in a few left the potential's cell as it was.", "In our tests the cohesive energies of 22 transition metals missed by 0.4 eV per atom on average, and a compound carries its elements' errors in proportion.", "The states at the Fermi level are averaged over about 0.1 eV.", "The formation energy is relative to fcc Au, α-Ga and grey Sn.", "Our list of phases has no other structure of this formula, so none was compared.", "r²SCAN puts grey tin, the reference for Sn, about 0.1 eV per atom too far below white tin, the metal (against the real difference in Mehl et al., arXiv:2010.07168). So a metal's formation energy can be about 0.1 eV too high for each Sn atom, as our fit to measured intermetallics also finds, with a wide scatter. That changes its energy above the hull only where elemental Sn is a competing phase."], "values": {"formation_energy_eV_per_atom": -0.152, "energy_above_hull_meV_per_atom": 23, "cohesive_energy_eV_per_atom": 3.39, "band_gap_eV": 0.0, "states_at_fermi_level_per_eV_per_atom": 0.29, "unenhanced_sommerfeld_coefficient_mJ_per_K2_per_mol_of_atoms": 0.69, "density_g_per_cm3": 11.64, "volume_Å3_per_atom": 20.76, "magnetic_order": "none", "formation_energy_with_spin_orbit_eV_per_atom": -0.164, "band_gap_with_spin_orbit_eV": 0.0, "states_at_fermi_level_with_spin_orbit_per_eV_per_atom": 0.3, "dimensions_of_bonding": 3, "is_polar": false, "nearest_neighbours_Å": {"Au–Ga": 2.65, "Au–Sn": 2.84}, "neighbours": {"Au": "3 Ga (1 at 2.65 and 2 at 2.69 Å), 2 Au at 2.78 and 2.86 Å and 3 Sn (2 at 2.84 and 1 at 2.90 Å)", "Ga": "6 Au (2 at 2.65 and 4 at 2.69 Å) [distorted trigonal prism]", "Sn": "6 Au (4 at 2.84 and 2 at 2.90 Å)"}, "shortest_distances_of_other_pairs_Å": {"Ga–Sn": 3.69, "Ga–Ga": 3.69, "Sn–Sn": 3.7}, "lowest_mixture_of_other_formulas": [{"formula": "AuGa", "space_group": "Pnma", "share_of_atoms": 0.5, "formation_energy_eV_per_atom": -0.219, "structure_is_from": "the Materials Project"}, {"formula": "AuSn", "space_group": "P6_3/mmc", "share_of_atoms": 0.5, "formation_energy_eV_per_atom": -0.13, "structure_is_from": "the Materials Project"}], "energy_above_that_mixture_meV_per_atom": 23}, "structure": {"origin_choice": 2, "cell": {"a": 4.12, "b": 5.641, "c": 7.146}, "sites": [["Au", "4e", 0.25, 0.5038, 0.2289], ["Ga", "2a", 0.25, 0.25, 0.9169], ["Sn", "2b", 0.25, 0.75, 0.5845]], "relaxed_in": "r²SCAN", "before_relaxation": {"source": "a calculated one from the Alexandria database", "space_group": "Pmmn", "origin_choice": 2, "cell": {"a": 4.258, "b": 5.745, "c": 7.077}, "sites": [["Au", "4e", 0.25, 0.504, 0.2286], ["Ga", "2a", 0.25, 0.25, 0.9078], ["Sn", "2b", 0.25, 0.75, 0.5916]]}}, "notes_on_the_results": {"notes": ["The relaxed crystal is itself among the listed phases, one from Alexandria.", "No lower state came from starting with parallel spins."]}, "run_times": {"relaxation_and_ground_state": ["The learned potential PET-MAD, first guess at the structure, which DFT may not use (8 atoms): 13 s on 4 vCPUs (AMD EPYC).", "Our DFT code, r²SCAN single point, 5 runs (8 atoms): from 9 s (200 k-points, light settings) to 17 s (540 k-points) on 4 vCPUs (AMD EPYC), summing to 62 s.", "Our DFT code, r²SCAN relaxation, 2 runs (8 atoms): 10 s (224 k-points, 6 steps) and 15 s (540 k-points, 5 steps) on 16 vCPUs (AMD EPYC).", "Our DFT code, r²SCAN single point with band energies (8 atoms, 280 k-points, bands at 250 k-points): 9 s on 16 vCPUs (AMD EPYC).", "Our DFT code, r²SCAN single point with density of states (8 atoms, 120 k-points, 960-point k-mesh for the density of states): 21 s on 4 vCPUs (AMD EPYC).", "Our DFT code, r²SCAN+SOC single point with density of states (8 atoms, 120 k-points, 960-point k-mesh for the density of states): 26 s on 16 vCPUs (AMD EPYC).", "Together these used 22 vCPU-minutes."]}}